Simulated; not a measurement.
{"property": "core-level binding energies and their shifts (XPS)", "surface": "hydroxylated monoclinic ZrO₂(-111), with 4.5 bridging OH per nm²", "species": "Zr(NMe2)4 (tetrakis(dimethylamido)zirconium), adsorbed whole. Its Zr is bonded to 2 O of the surface; 2 of its N are each bonded to 1 Zr of the surface. It accepts 1 hydrogen bond. Within the slab 1 Zr–O bond opened.", "structure_from": "r²SCAN+rVV10 in our DFT code relaxed it, after a search with a learned potential. It's the lowest structure found in which the adsorbate stays whole, and its reactions, which may lead lower, weren't searched for. In that functional it lies at -3.07 eV from the clean slab and the free adsorbate.", "series": ["Core levels after adsorption of compounds of Zr on hydroxylated monoclinic ZrO₂(-111), with 4.5 bridging OH per nm², changing the ligands", "Core levels after adsorption of the compounds M(NMe2)4 on hydroxylated monoclinic ZrO₂(-111), with 4.5 bridging OH per nm², changing the central atom M", "Core levels after adsorption of Zr(NMe2)4 on hydroxylated crystalline oxides, changing the oxide", "Core levels after adsorption of Zr(NMe2)4 on monoclinic ZrO₂(-111), changing how the surface is ended"], "slab": "The slab was cut from the bulk crystal, with 3 trilayers, of which the lowest is held. Water was split on it, at places that were sought with the learned potential PET-MAD and ranked in r²SCAN+rVV10. Its back has the same ending, which is held too. Here its cell has 36 H, 78 O, 37 Zr, 8 C and 4 N in all, on 1.33 nm², which makes 0.75 of the added species per nm². Every OH bridges two Zr, whereas half of those on the like face of HfO₂ are terminal, so the two differ in their sites as well as their cation.", "definition": "A binding energy is the energy that takes one electron out of that atom's core shell, with the other electrons relaxed and the nuclei held, as in the main line of an X-ray photoelectron spectrum (XPS). It counts from the clean face's vacuum level, with the substrate's own lines held where they are on the clean face, as spectra are aligned in practice. A measured spectrum counts from the sample's Fermi level, and so lies several eV lower, so it's the distances between the lines here, the substrate's included, that compare with one. A shift is this line less the other, so that a positive one is a higher binding energy. Its initial-state part is the change in the depth of the shell's Kohn–Sham level without a hole, and its final-state part is the rest, which is negative where the hole is better screened. Satellites, multiplets and vibrations are left out.", "method": "Plane-wave PAW DFT in VASP 6.6.1, in r²SCAN, HSE06 and PBEsol, all on that one structure, with a cutoff of 450 eV, real-space projectors, Gaussian smearing of 0.05 eV, the Γ point, and the Coulomb kernel cut off across the vacuum. The PAW files are H, O, Zr_sv, C and N_GW. Each energy is the difference of two self-consistent total energies, with and without the hole (ΔSCF). The hole is spherical and has no spin, and the rest of the core is frozen. The runs have no spin. The electron leaves the slab. Our own classical correction turns the thin slab, with a hole in every cell, into a thick solid with one hole. It treats the hole as a charge in a layered dielectric (after Komsa and Pasquarello, Phys. Rev. Lett. 110, 095505, 2013), whose permittivity is the slab's own answer to a field in r²SCAN. With a hole the bands' fillings are held, with few or no empty bands, so VASP's warnings of too few bands and of their order are expected. The energy is minimised until a step gains under 3 meV, or for at most 16 steps (twice, if those still gain over 30), in PBEsol from the ground state's orbitals, and then in each other functional from the last one's. That aims at the state which grows out of the ground state, though where the hole pulls an empty level down, electrons can drift into it. Charges are Bader's, from critic2, and count the hole's own. They're only a rough guide to a shift, since a hole makes its atom's basin swell, and the border between two atoms of one element moves easily. So a species' gain of Bader electrons overstates what the hole draws from the slab, most of all where its atom is bonded to the surface. A bond here is a distance within about 0.4 Å of the sum of two covalent radii.", "scale": "The calculation gives only differences, so each functional is made to match one measured line of each element, which no shift depends on: Zr 3d5/2 at 178.8 eV from the Fermi level in zirconium (as given by the X-Ray Data Booklet), with HSE06 made to match r²SCAN on ZrCl4 gas instead; N 1s at 405.52 eV in NH3 gas (as given by Jana and Herbert, 2023); C 1s at 290.84 eV in CH4 gas (as given by Wang and Chong, 2025); O 1s at 539.9 eV in H2O gas (as given by Ozaki et al., 2016). ", "known_errors": "Our lab check was on OH, water and small molecules on oxides, half of them on TiO₂. r²SCAN missed 14 measured shifts between two lines of one element in one sample by 0.30 eV on average, or 11% of their mean size (HSE06 by 0.31 eV and PBEsol by 0.29 eV), and by 1.1 at most, and had the right sign in 14 of the 14 of 0.2 eV or more. It missed 4 distances between lines of unlike elements by 0.34 eV on average, or 0.16% (HSE06 by 0.26 eV and PBEsol by 0.53 eV), and by 0.5 at most. That met our own marks. It had no case like this one, with such a species on this sort of substrate, so these values' errors may be larger. A transition metal's own line in a compound is less sure: r²SCAN missed 6 measured shifts of Ti, Cr, Fe and Co between gases by 0.45 eV on average, or 18% (HSE06 by 0.30 eV). The scale of Zr is set in a metallic crystal, and carries over to other materials less well. On such scales r²SCAN's binding energies of gases were off from measurements by -0.1 to +0.1 eV for Sn, -1.2 to -0.3 eV for Ti, -1.1 to -0.3 eV for Cr, +0.3 to +0.4 eV for Fe and +0.2 to +0.9 eV for Co (at most 0.3%), and no other element was tested. A distance between such a line and another element's has that error too, and shifts between like compounds should be surer. On the molecules by which we chose the PAW files, r²SCAN's shifts differed on average from those of all-electron PySCF, whose whole core relaxes, by 0.05 eV for Zr (2%; 4 molecules; 0.05 eV in the final-state part alone), 0.04 eV for N (1%; 8 molecules; 0.02 eV in the final-state part alone), 0.05 eV for C (1%; 10 molecules; 0.03 eV in the final-state part alone) and 0.03 eV for O (2%; 8 molecules; 0.05 eV in the final-state part alone). In tests on a few insulators and semiconductors, a line moved by 0.03 eV on average and 0.16 at most with the holes twice as far apart, at the same coverage (21 holes, in PBEsol); by 0.03 eV on average and 0.10 at most with a thicker slab (9 holes, in PBEsol); by 0.01 eV on average and 0.08 at most with a finer k-mesh (15 holes, in PBEsol); by 0.03 eV on average and 0.13 at most with a cutoff of 600 eV and exact projectors (9 holes, in r²SCAN). Between our thin slabs of one compound, the distance of the substrate's own lines from each other varies by up to about 0.4 eV (0.7 in SrTiO₃). No shift of a surface species from a free molecule was checked against measurements, and such a one also has the error of the face's vacuum level. The lines are for this coverage, and include the field of the species in the other cells. In three PBEsol tests outside metals, a quarter of the coverage moved a line by 0.14 to 0.37 eV, or 14 to 27% of the species' change to the vacuum level. A line also depends on its structure: bonds 0.02 Å shorter moved one molecule's Hf 4f by 0.22 eV.", "substrate": {"about": "Its own lines are of a hole on one atom near the clean slab's middle, which is only 5 Å under its outermost atoms, moved by their initial-state shifts to the mean of that element's atoms there.", "binding_energy_eV": {"Zr 3d5/2": {"r²SCAN": 186.1, "HSE06": 186.12, "PBEsol": 185.78}, "O 1s": {"r²SCAN": 534.66, "HSE06": 534.63, "PBEsol": 534.83}}, "standard_deviation_of_those_atoms'_levels_in_r²SCAN_eV": {"Zr": 0.05, "O": 0.22}, "electronic_permittivity_in_the_slab's_middle_in_r²SCAN": 5.0, "change_of_the_vacuum_level_from_the_clean_face's_in_r²SCAN_eV": -0.36}, "lines": [{"line": "Zr 3d5/2", "atom": "Zr1", "which_is": "Zr in Zr(NMe2)4, bonded to 4 N, and to 2 O of the surface", "atoms_like_it_with_itself": 1, "bond_lengths_ang": {"N": [2.07, 2.19, 2.27, 2.34], "surface O": [2.19, 2.24]}, "height_over_the_clean_face's_outermost_heavy_atom_ang": 1.4, "binding_energy_eV": {"r²SCAN": 185.57, "HSE06": 185.57, "PBEsol": 185.25}, "shifts": [{"from": "the substrate's own line", "eV": {"r²SCAN": -0.54, "HSE06": -0.55, "PBEsol": -0.53}, "initial-state_part_in_r²SCAN_eV": -0.36, "final-state_part_in_r²SCAN_eV": -0.18}, {"from": "free Zr(NMe2)4's Zr bonded to 4 N", "eV": {"r²SCAN": 0.35, "HSE06": 0.35, "PBEsol": 0.32}, "initial-state_part_in_r²SCAN_eV": 1.39, "final-state_part_in_r²SCAN_eV": -1.04}], "in_r²SCAN": {"bader_charge_without_and_with_the_hole_e": [2.46, 2.38], "species'_gain_of_bader_electrons_with_the_hole": 0.3, "correction_for_the_hole's_images_already_included_eV": 2.78}}, {"line": "N 1s", "atom": "N2", "which_is": "N in Zr(NMe2)4, bonded to 2 C and Zr, and to Zr of the surface", "atoms_like_it_with_itself": 2, "bond_lengths_ang": {"C": [1.46, 1.47], "Zr": [2.27], "surface Zr": [2.41]}, "height_over_the_clean_face's_outermost_heavy_atom_ang": 1.0, "binding_energy_eV": {"r²SCAN": 402.39, "HSE06": 402.47, "PBEsol": 402.57}, "shifts": [{"from": "free Zr(NMe2)4's N bonded to 2 C and Zr", "eV": {"r²SCAN": -0.45, "HSE06": -0.4, "PBEsol": -0.44}, "initial-state_part_in_r²SCAN_eV": 0.66, "final-state_part_in_r²SCAN_eV": -1.11}], "in_r²SCAN": {"bader_charge_without_and_with_the_hole_e": [-1.3, -1.21], "species'_gain_of_bader_electrons_with_the_hole": 0.2, "range_of_the_like_atoms'_initial-state_shifts_from_this_one_eV": [0.0, 0.05], "correction_for_the_hole's_images_already_included_eV": 2.67}}, {"line": "C 1s", "atom": "C3", "which_is": "C in Zr(NMe2)4, bonded to 3 H and N", "atoms_like_it_with_itself": 7, "bond_lengths_ang": {"H": [1.09, 1.1, 1.1], "N": [1.46]}, "height_over_the_clean_face's_outermost_heavy_atom_ang": 1.6, "binding_energy_eV": {"r²SCAN": 289.86, "HSE06": 289.88, "PBEsol": 289.83}, "shifts": [{"from": "free Zr(NMe2)4's C bonded to 3 H and N (the mean of 8 such atoms, at 290.89 eV in r²SCAN, which lie from 290.81 to 290.98)", "eV": {"r²SCAN": -1.03, "HSE06": -1.04, "PBEsol": -1.04}, "initial-state_part_in_r²SCAN_eV": 0.2, "final-state_part_in_r²SCAN_eV": -1.23}], "in_r²SCAN": {"bader_charge_without_and_with_the_hole_e": [0.37, -0.77], "species'_gain_of_bader_electrons_with_the_hole": 0.15, "range_of_the_like_atoms'_initial-state_shifts_from_this_one_eV": [-0.16, 0.14], "correction_for_the_hole's_images_already_included_eV": 2.72}}, {"line": "C 1s", "atom": "C4", "which_is": "C in Zr(NMe2)4, bonded to 3 H and N", "atoms_like_it_with_itself": 1, "bond_lengths_ang": {"H": [1.1, 1.1, 1.11], "N": [1.45]}, "height_over_the_clean_face's_outermost_heavy_atom_ang": 3.9, "binding_energy_eV": {"r²SCAN": 290.55, "HSE06": 290.56, "PBEsol": 290.54}, "shifts": [{"from": "free Zr(NMe2)4's C bonded to 3 H and N (the mean of 8 such atoms, at 290.89 eV in r²SCAN, which lie from 290.81 to 290.98)", "eV": {"r²SCAN": -0.34, "HSE06": -0.36, "PBEsol": -0.33}, "initial-state_part_in_r²SCAN_eV": 0.72, "final-state_part_in_r²SCAN_eV": -1.06}], "in_r²SCAN": {"bader_charge_without_and_with_the_hole_e": [0.36, -0.74], "species'_gain_of_bader_electrons_with_the_hole": 0.18, "correction_for_the_hole's_images_already_included_eV": 3.0}}, {"line": "N 1s", "atom": "N5", "which_is": "N in Zr(NMe2)4, bonded to 2 C and Zr", "atoms_like_it_with_itself": 2, "bond_lengths_ang": {"C": [1.44, 1.45], "Zr": [2.07]}, "height_over_the_clean_face's_outermost_heavy_atom_ang": 3.4, "binding_energy_eV": {"r²SCAN": 402.26, "HSE06": 402.28, "PBEsol": 402.47}, "shifts": [{"from": "free Zr(NMe2)4's N bonded to 2 C and Zr", "eV": {"r²SCAN": -0.58, "HSE06": -0.6, "PBEsol": -0.55}, "initial-state_part_in_r²SCAN_eV": 0.33, "final-state_part_in_r²SCAN_eV": -0.91}], "in_r²SCAN": {"bader_charge_without_and_with_the_hole_e": [-1.27, -1.21], "species'_gain_of_bader_electrons_with_the_hole": 0.2, "range_of_the_like_atoms'_initial-state_shifts_from_this_one_eV": [0.0, 0.16], "correction_for_the_hole's_images_already_included_eV": 2.94}}, {"line": "Zr 3d5/2", "atom": "Zr6", "which_is": "surface Zr bonded to 6 O, and to N of the species", "atoms_like_it_with_itself": 1, "bond_lengths_ang": {"O": [2.07, 2.09, 2.12, 2.2, 2.22, 2.3], "species N": [2.41]}, "height_over_the_clean_face's_outermost_heavy_atom_ang": -1.4, "binding_energy_eV": {"r²SCAN": 186.01, "HSE06": 186.05, "PBEsol": 185.69}, "shifts": [{"from": "the substrate's own line", "eV": {"r²SCAN": -0.09, "HSE06": -0.08, "PBEsol": -0.09}, "initial-state_part_in_r²SCAN_eV": -0.05, "final-state_part_in_r²SCAN_eV": -0.04}], "in_r²SCAN": {"bader_charge_without_and_with_the_hole_e": [2.65, 2.67], "correction_for_the_hole's_images_already_included_eV": 2.46}}, {"line": "Zr 3d5/2", "atom": "Zr7", "which_is": "surface Zr bonded to 6 O, and to N of the species", "atoms_like_it_with_itself": 1, "bond_lengths_ang": {"O": [2.11, 2.13, 2.14, 2.22, 2.23, 2.29], "species N": [2.44]}, "height_over_the_clean_face's_outermost_heavy_atom_ang": -1.1, "binding_energy_eV": {"r²SCAN": 186.34, "HSE06": 186.4, "PBEsol": 186.0}, "shifts": [{"from": "the substrate's own line", "eV": {"r²SCAN": 0.24, "HSE06": 0.27, "PBEsol": 0.21}, "initial-state_part_in_r²SCAN_eV": 0.33, "final-state_part_in_r²SCAN_eV": -0.09}], "in_r²SCAN": {"bader_charge_without_and_with_the_hole_e": [2.66, 2.66], "correction_for_the_hole's_images_already_included_eV": 2.49}}, {"line": "O 1s", "atom": "O8", "which_is": "surface O bonded to 3 Zr, and to Zr of the species", "atoms_like_it_with_itself": 1, "bond_lengths_ang": {"Zr": [2.2, 2.29, 2.3], "species Zr": [2.24]}, "height_over_the_clean_face's_outermost_heavy_atom_ang": -0.8, "binding_energy_eV": {"r²SCAN": 534.6, "HSE06": 534.63, "PBEsol": 534.76}, "shifts": [{"from": "the substrate's own line", "eV": {"r²SCAN": -0.06, "HSE06": 0.0, "PBEsol": -0.07}, "initial-state_part_in_r²SCAN_eV": 0.04, "final-state_part_in_r²SCAN_eV": -0.1}], "in_r²SCAN": {"bader_charge_without_and_with_the_hole_e": [-1.36, -0.84], "correction_for_the_hole's_images_already_included_eV": 2.53}}, {"line": "O 1s", "atom": "O9", "which_is": "surface O bonded to H and Zr, and to Zr of the species", "atoms_like_it_with_itself": 1, "bond_lengths_ang": {"H": [0.96], "Zr": [2.17], "species Zr": [2.19]}, "height_over_the_clean_face's_outermost_heavy_atom_ang": 0.2, "binding_energy_eV": {"r²SCAN": 536.28, "HSE06": 536.27, "PBEsol": 536.3}, "shifts": [{"from": "the substrate's own line", "eV": {"r²SCAN": 1.62, "HSE06": 1.64, "PBEsol": 1.47}, "initial-state_part_in_r²SCAN_eV": 0.72, "final-state_part_in_r²SCAN_eV": 0.9}], "in_r²SCAN": {"bader_charge_without_and_with_the_hole_e": [-1.33, -0.85], "correction_for_the_hole's_images_already_included_eV": 2.61}}], "agreement_of_the_functionals": {"shifts_whose_sign_they_agree_on": 8, "shifts_whose_sign_they_disagree_on": 0, "other_shifts_within_0.1_eV_of_zero_in_one_or_more": 2, "their_mean_span": "0.05 eV, or 10% of the shifts' mean size"}, "clean_face's_top_atoms'_binding_energies_in_r²SCAN_eV": ["O bonded to H and 2 Zr, 0.0 Å deep: 535.68", "O bonded to H and 2 Zr, 0.3 Å deep: 536.22", "Zr bonded to 7 O, 1.2 Å deep: 186.55", "O bonded to 3 Zr, 1.2 Å deep: 534.07", "Zr bonded to 6 O, 1.7 Å deep: 185.88", "O bonded to 4 Zr, 2.6 Å deep: 534.58", "Zr bonded to 7 O, 2.0 Å deep: 186.24", "O bonded to 3 Zr, 1.8 Å deep: 534.34", "O bonded to 3 Zr, 2.8 Å deep: 534.17"], "structure": {"about": "In Å, with z along the outward normal. The atoms with lines are numbered, and the rest of the species and the slab's nearest atoms follow.", "cell_ang": [[11.97, 0.0, 0.0], [-4.981, 11.115, 0.0], [0.0, 0.0, 26.0]], "atoms": ["Zr1 0.00 0.00 0.00", "N2 1.12 -1.93 -0.40", "C3 0.77 -3.18 0.26", "C4 -0.54 0.86 2.54", "N5 0.41 -0.11 2.03", "Zr6 1.07 -2.01 -2.81", "Zr7 1.56 2.05 -2.51", "O8 0.55 0.03 -2.18", "O9 -1.29 1.35 -1.14", "C 1.09 -0.76 3.11", "H -1.29 0.40 3.21", "H -0.05 1.67 3.09", "H -1.11 1.35 1.73", "H 1.69 -0.04 3.71", "H 1.77 -1.53 2.76", "H 0.38 -1.23 3.81", "C -2.05 -1.89 1.40", "N -1.98 -0.87 0.34", "C -3.27 -0.20 0.36", "H -2.74 -2.70 1.12", "H -1.08 -2.33 1.60", "H -2.42 -1.46 2.34", "H -3.36 0.53 -0.44", "H -3.46 0.29 1.33", "H -4.10 -0.92 0.23", "C 2.40 1.92 0.74", "N 1.20 2.00 -0.10", "C 0.50 3.21 0.37", "H 2.91 0.97 0.64", "H 2.14 2.03 1.80", "H 3.11 2.73 0.50", "H -0.44 3.36 -0.15", "H 0.32 3.17 1.45", "H 1.11 4.11 0.18", "C 2.50 -1.62 -0.02", "H 2.86 -0.75 -0.56", "H 2.61 -1.44 1.06", "H 3.16 -2.47 -0.26", "H -0.25 -3.48 0.04", "H 1.43 -3.99 -0.08", "H 0.89 -3.12 1.35", "H -1.97 1.95 -0.82", "H -2.56 -2.04 -1.08", "O -0.20 -3.58 -2.37", "H 3.88 1.55 -1.11", "O 3.06 -1.40 -3.07", "O 2.56 1.18 -4.16", "O 1.04 -2.39 -4.90", "H 4.85 -1.35 -1.00", "O 2.99 3.63 -2.54", "O 0.47 3.88 -2.32", "Zr -1.49 0.51 -3.12", "O 3.36 1.02 -1.72", "O 2.33 -3.81 -2.52", "O -0.18 2.03 -3.89", "O -1.00 -1.48 -3.65", "O -3.41 -0.08 -2.74", "O 5.25 -2.14 -1.38", "H -1.70 -5.12 -0.98", "H 3.03 -5.81 -1.13", "O -2.64 2.33 -3.24", "O -3.09 -2.65 -1.67", "O 2.52 -6.46 -1.63", "O -1.22 -5.86 -1.36", "Zr 0.79 -5.45 -2.64"]}, "run_times": ["the ground state of a slab in VASP, in PBEsol and then r²SCAN and then HSE06, with its answer to a field (163 atoms): 3,693 s on 16 vCPUs (Intel Xeon).", "a core hole of a slab in VASP, in PBEsol and then r²SCAN and then HSE06, 9 runs (163 atoms): 2,070 to 3,070 s each on 16 vCPUs (AMD EPYC, Intel Xeon)."]}